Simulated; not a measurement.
{"formula": "MgGeTeO6", "space_group": "P-31c", "property": "point defect", "of": {"defect": "O vacancy"}, "method": {"name": "HSE06 supercell at one k-point, with the atoms held where r²SCAN left them after a search in PBEsol, and corrected for its size", "program": "VASP 6.6.1, with our DFT code for the band gap and the permittivities, and pydefect 0.10.1 for the correction", "known_error": "Seven anion vacancies' levels were 0.5 eV from measured ones on average."}, "notes": ["Charges from +2 to 0 were calculated, in a supercell of 72 atoms whose images lie 9.9 Å apart. There, at one mean-value k-point, away from Γ, VASP relaxed six defect structures with PBEsol, and then, with r²SCAN, the best at each charge that the defect held. A relaxation stops, often at its first step in the second functional, once it is predicted to gain under 4 meV more in the first or 8 meV in the second, and that gain is counted. One that runs out of steps may have up to 50 meV left. The size correction (after Kumagai and Oba) uses a static permittivity of 7.8 to 10.6 by axis.", "VASP then ran HSE06 on three of the defect's structures and on the perfect cell, with the atoms held. Those are the states that were stable in r²SCAN or might become so, and the hybrid hasn't tested any other charge. The valence-band top is the perfect cell's highest level, moved by r²SCAN's step from its k-point to the true top, and the gap of 4.7 eV is HSE06's by our DFT code. These values leave out spin–orbit coupling, which hardly changes the ground state's gap.", "The remaining notes are on the crystal's structure and ground state.", "The gap in r²SCAN is typically 20 to 30% too narrow, by our tests."], "caution": "Some of these results are doubtful; see the notes after them.", "structure": {"cell": {"a": 4.969, "c": 9.096}, "sites": [["Mg", "2b", 0, 0, 0], ["Ge", "2c", "1/3", "2/3", 0.25], ["Te", "2d", "2/3", "1/3", 0.25], ["O", "12i", 0.0045, 0.359, 0.1354]], "relaxed_in": "r²SCAN", "starting_structure": "a calculated one from the Alexandria database"}, "values": {"host_band_gap_eV": 4.73, "stable_charges": [2, 1, 0], "further_charges_may_be_stable": true, "transition_levels": [{"charges": "+2/+1", "above_valence_band_eV": 1.89, "below_conduction_band_eV": 2.84}, {"charges": "+1/0", "above_valence_band_eV": 2.17, "below_conduction_band_eV": 2.56}]}, "ground_state": {"method": "r²SCAN", "program": "our DFT code", "energy_above_hull_meV_per_atom": 0, "magnetic_order": "none"}, "notes_on_the_results": {"notes": ["As the Fermi level rises through the gap, the defect's charge goes from +2 to +1, then 0. (+2/+1) lies 1.89 eV above the valence-band top and 2.84 eV below the conduction-band bottom. (+1/0) lies 2.17 eV above the valence-band top and 2.56 eV below the conduction-band bottom. No negative state was found to be stable in the gap.", "Counting from the valence-band top, the study from r²SCAN's energies, in the same gap, has (+2/+1) at 1.84 eV; (+1/0) at 2.25 eV.", "At a charge of +2, its nearest Ge (at first 1.90 Å away) moves about 0.3 Å outwards, its nearest Te (at first 1.93 Å away) moves about 0.3 Å outwards, and its nearest Mg (at first 2.16 Å away) moves about 0.3 Å outwards. At a charge of +1, with one unpaired electron and 91% of the atoms' spin on one Te and four O, its nearest Ge (at first 1.90 Å away) moves about 0.3 Å outwards, its nearest Te (at first 1.93 Å away) moves by under 0.05 Å on average, and its nearest Mg (at first 2.16 Å away) moves about 0.25 Å outwards. At a charge of 0, its nearest Ge (at first 1.90 Å away) moves about 0.25 Å outwards, its nearest Te (at first 1.93 Å away) moves about 0.2 Å inwards, and its nearest Mg (at first 2.16 Å away) moves about 0.25 Å outwards.", "No run was made at a negative charge, since the search stops where PBEsol shows no level of the defect's own for more electrons, so such a state isn't ruled out.", "HSE06 often makes so wide a gap too narrow, by a few tenths of an eV or, in the widest, by over 2 eV, so levels may lie further from one edge or both than is given, and one just inside the true gap may be missed."]}, "run_times": {"this_property": ["Our DFT code, r²SCAN single point (18 atoms, 75 k-points): 8 s on 4 vCPUs (Intel Xeon Platinum 8488C).", "Our DFT code, HSE06 single point with band energies (18 atoms, 32 k-points, bands at 3 k-points): 45 s on 16 vCPUs (Intel Xeon Platinum 8488C).", "Our DFT code, r²SCAN single point with band energies (18 atoms, 144 k-points, bands at 4 k-points): 15 s on 4 vCPUs (Intel Xeon 6975P-C).", "Our DFT code, r²SCAN DFPT Γ-point phonons, permittivity and Born charges with their ground state (18 atoms, 75 k-points, further k-points of its own for the field's response): 29 s on 16 vCPUs (AMD EPYC).", "pydefect, finite-size charge corrections, 8 runs: 1 to 2 s each on 4 vCPUs, summing to 14 s.", "Its runs, timed or not, include those on the perfect crystal, and the semilocal search for the defect's structures."]}}